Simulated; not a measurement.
{"formula": "VMo2Si6", "space_group": "C222", "property": "magnetic moments under pressure", "method": {"name": "r²SCAN, from cells of slightly less and more volume with the shape and atoms relaxed, at 0 K", "program": "dft", "known_error": "In our tests of r²SCAN on three strongly magnetic metals, the net moment's fall with pressure was within 12% of the measured one in two of them, but three times too small in YFe₂, and in 29 crystals whose d ln m/d ln V was 1 or more, another meta-GGA found no magnetic order in half, and typically differed by a factor of two in the rest."}, "caution": "The crystal's structure or ground state is in some doubt; see the notes after the results.", "structure": {"cell": {"a": 4.579, "b": 7.955, "c": 6.448}, "sites": [["V", "2a", 0, 0, 0], ["Mo", "4k", 0.25, 0.25, 0.6662], ["Si", "4g", 0, 0.3389, 0], ["Si", "8l", 0.2473, 0.4194, 0.3286]], "relaxed_in": "r²SCAN", "starting_structure": "a calculated one from the Alexandria database"}, "values": {"log_moment_slope_with_log_volume": null, "hydrostatic_bulk_modulus_GPa": 205}, "ground_state": {"method": "r²SCAN", "program": "dft", "energy_above_hull_meV_per_atom": 20, "magnetic_order": "antiferromagnetic", "kind_of_order_is_decided_in_this_method": false}, "notes_on_the_results": {"notes": ["With 2% less and more volume (steps of 0.02 in ln V), and the shape and atoms relaxed, in the same magnetic order, the pressure changes by +4.29 and −3.89 GPa, which is a bulk modulus of 205 GPa. Each 1% of volume changes a by 0.35%, b by 0.37% and c by 0.28%.", "The moments are too weak for a slope, at 0.044 μB per atom. From the squeezed cell to the stretched one, the integral of the spin density's size is 0.000, 0.044 and 0.067 μB per atom.", "The remaining notes are on the crystal's structure and ground state.", "The magnetic order is undecided, since the lowest states are too close to rank with confidence. Only some starts reach its moments, and DFT often gives such a metal moments that the real one lacks, so this one's may not be real."]}, "run_times": {"this_property": ["r²SCAN relaxation in a fixed cell, 8 runs (18 atoms, 384 k-points, spin-polarised): from 63 s (2 steps) to 3.9 min (3 steps) on 16 vCPUs, summing to 20 min."]}}